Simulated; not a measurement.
{"formula": "Ac2PuH8", "space_group": "Immm", "property": "orbital make-up of the electronic states", "method": {"name": "r²SCAN, with Löwdin's projections of the states", "program": "our DFT code", "known_error": "In our tests on 61 crystals, our DFT code and VASP agreed within 0.05 eV on a centre and 1 point on a share nine times in ten, but another choice of orbitals often changes a share by 10 to 60% of itself, and typically moves a centre by 0.1 eV, or by 0.3 for an early metal's d and 0.7 for a metal's p."}, "notes": ["Our DFT code projects the states on free atoms' orbitals, made orthogonal by Löwdin's method, and our own script averages over energy, so counts and shares are approximate.", "A shell's centre is the mean energy of the middle 80% of its filled states, over all its element's atoms, and its marks are the means around their 10% and 90% points. Its count includes its share of the bonds, so a formally empty shell has one too.", "Energies are from the valence-band top, and states are counted down to −12 eV, or −17 for Ac 6d and Pu 6d. A shell may have gaps between its marks, so its centre is a mean and needn't be a level. Weight in a distant band can pull a mark far out, and the centre too.", "In reality the 5f states of Pu are much changed by spin–orbit coupling and by correlation, which are left out, so their figures are only a rough guide.", "The shares of the highest filled and the lowest empty state are means over any states that are degenerate with them. Those within 0.3 eV can differ, since a flatter band nearby can outweigh that state.", "The rest of the states lies in shells that aren't named, such as most elements' outer s, or in no orbital, as between the atoms. Most metals' empty p shells aren't projected on, so their neighbours' counts and shares take in part of that weight.", "The d shells of Ac and Pu are wide enough to take in part of the neighbours' states, so their weight in the filled states can be too high.", "The f shell of Ac is empty in the free atom, so its count is mixed in from other states, and its weight in the filled states depends much on the projection.", "r²SCAN puts the empty f levels of Ac too low, so their share of the lowest empty states can be too high.", "The remaining notes are on the crystal's structure and ground state.", "A partly filled 5f shell has several states in r²SCAN, and a calculation can end in one that is up to 0.1 eV per atom above the lowest, with another gap and another ranking of the magnetic orders.", "r²SCAN puts the filled 5f levels of plutonium too high and the empty ones too low, so the real gap may be much wider than r²SCAN's.", "With spin–orbit coupling a gap in r²SCAN is usually too narrow, so it needn't be nearer the real one than the gap without.", "r²SCAN can choose the wrong magnetic order, or give one to a crystal that really has none."], "caution": "The crystal's structure or ground state is in some doubt; see the notes after the results.", "structure": {"cell": {"a": 4.079, "b": 5.623, "c": 12.129}, "sites": [["Ac", "4i", 0, 0, 0.3294], ["Pu", "2a", 0, 0, 0], ["H", "4h", 0, 0.2561, 0.5], ["H", "4j", 0.5, 0, 0.1733], ["H", "8l", 0, 0.2523, 0.1515]], "relaxed_in": "r²SCAN", "starting_structure": "a calculated one from the Alexandria database"}, "values": {"filled_shells": {"Ac 6d": {"electrons_per_atom": 1.8, "centre_eV": -4.54, "lower_mark_eV": -6.9, "upper_mark_eV": -1.9}, "Ac 5f": {"electrons_per_atom": 0.4, "centre_eV": -3.72, "lower_mark_eV": -5.0, "upper_mark_eV": -1.4}, "Pu 6d": {"electrons_per_atom": 1.9, "centre_eV": -4.38, "lower_mark_eV": -8.0, "upper_mark_eV": -1.3}, "Pu 5f": {"electrons_per_atom": 5.5, "centre_eV": -0.9, "lower_mark_eV": -1.7, "upper_mark_eV": -0.2}, "H 1s": {"electrons_per_atom": 1.0, "centre_eV": -4.42, "lower_mark_eV": -6.0, "upper_mark_eV": -3.1}}, "shares_within_0.3_eV_of_the_valence_band_top_percent": {"Pu 5f": 78, "Pu 6d": 8, "Ac 6d": 8, "Ac 5f": 3, "H 1s": 2, "the rest": 1}, "shares_within_0.3_eV_of_the_conduction_band_bottom_percent": {"Pu 5f": 56, "Ac 6d": 24, "Pu 6d": 10, "Ac 5f": 5, "H 1s": 3, "the rest": 2}, "shares_of_the_highest_filled_state_percent": {"Pu 5f": 89, "Pu 6d": 6, "Ac 6d": 2, "Ac 5f": 2, "H 1s": 1, "the rest": 1}, "shares_of_the_lowest_empty_state_percent": {"Pu 5f": 61, "Ac 6d": 22, "Pu 6d": 9, "Ac 5f": 5, "H 1s": 2, "the rest": 2}}, "ground_state": {"method": "r²SCAN", "program": "our DFT code", "energy_above_hull_meV_per_atom": 37, "magnetic_order": "antiferromagnetic"}, "notes_on_the_results": {"notes": ["The remaining notes are on the crystal's structure and ground state.", "The ground state's moments on plutonium are the spins alone, without the orbital moments that spin–orbit coupling brings. The real moments on plutonium, and their order, may be quite different, or they may vanish."]}, "run_times": {"this_property": ["Our DFT code, r²SCAN single point with density of states (22 atoms, 8×8×8 k-mesh, 14×14×14 k-mesh for the density of states, spin-polarised): 99 s on 16 vCPUs (AMD EPYC)."]}}